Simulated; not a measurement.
{"film": "amorphous In–Zn oxide (In:Zn = 1:3)", "defect": "an oxygen vacancy", "method": "Plane-wave PAW DFT in VASP 6.6.1, with the potentials In_d, Ga_d_GW, Zn, O and H, at 450 eV, in a periodic amorphous cell of about 72 metal atoms, made self-consistent at the one k-point (¼, ¼, ¼). Each run begins with a rough one in PBEsol, which in a charged cell gives a BRMIX warning, as it starts from neutral atoms. Every run is a single point at a structure that r²SCAN relaxed in our DFT code, in a cell that a learned potential had quenched. A defect's structure is a minimum from a search about one site. It needn't be the lowest there, nor its charge the stable one. The cell has one defect for about 100 O, and a uniform background cancels any charge. Its O are matched to the perfect film's by the least movement, which also names any vacant site, and a distance from the defect is from the nearest of that site and its H. r²SCAN and LAK are meta-GGAs, and HSE06 is a screened hybrid. A shift is a core electron's binding energy, as XPS sees it, less its element's mean in the perfect cell. An initial-state shift has no hole, and is that of the depth of r²SCAN's 1s level, for the metals too. A shift with the hole comes from the cost in total energy of taking an electron from one atom's O 1s, In 3d, Ga 2p or Zn 2p shell and out of the cell, while the valence electrons relax, without spin, and the atoms and the other core electrons are held. That cost less the 1s level's depth is set against its mean over eight O, or two atoms of that metal, drawn at random from the perfect cell, and the difference is added to the initial-state shift. A defect's cell is aligned with the perfect one on the levels of the half of the atoms that lie furthest from the defect. The atoms described are any hydroxyl's O, the nearest metal to any H on metal and, where electrons are trapped, the nearby metal or pair of metals whose spheres gain most s electrons in r²SCAN. Beside an H, those must also match the metals that hold the electrons in our DFT code. If that leaves no O or no metal, the most changed one is added, which is that within 4 Å whose 1s level the defect moves most, up or down. In, Ga and Zn count as bonded to O within 2.65, 2.35 and 2.5 Å, and to H within 2.45, 2.2 and 2.25, and H to O within 1.3.", "film's_making": "The film is modelled by 7 cubic, periodic and stoichiometric cells of 153 atoms, with no surface and no hydrogen of their own. A learned potential cooled each from a melt, at 30 K/ps from 1,900 to 700 K, at no pressure. Most compositions were cooled more slowly, but those like this one then tend to crystallise. 3 more of this film's cells were dropped for beginning to crystallise. r²SCAN relaxed the cells to zero pressure, though a cube keeps a shear stress of about 1 GPa, and aged them: it put a vacancy (neutral, and +2) or a proton at each O, or a hydride beside each metal atom, relaxed, undid that and relaxed again, and kept any form that was over 0.04 eV lower with no O–O or metal–metal bond. A wider search can still find lower ones. A sputtered or ALD film isn't made so, and its structure may differ.", "known_errors": "An initial-state shift can have the wrong sign beside a defect: in our first 450 or so defects, r²SCAN's hole added 0.4 to 1.0 eV at a hydroxyl, and took 0.3 to 1.0 eV from a metal with trapped electrons, 0.2 ± 0.1 from a hydride's metal and 0.1 ± 0.2 from an O beside a vacancy. Beside a charged defect that was alone, with no free carriers, the shifts would be roughly 0.2 eV higher for each positive charge and lower for each negative one, which can be 100% of them, and that isn't added. The few drawn atoms leave the zero of the shifts with a hole unsure by about 0.04 eV, or 8% of a shift of 0.5 eV. In five defects' cells, a cutoff of 600 eV or four k-points moved r²SCAN's shifts by at most 0.01 eV, or 2% of their mean size. Between gases, such shifts were within about 5% of those of PySCF with all electrons, though each metal had only two or three gases. No larger cell was tried, and no second code has repeated a film.", "lab_check": "Against hydroxyls' measured O 1s shifts in eight crystalline hydroxides and oxyhydroxides, r²SCAN's were 14% (0.16 eV) off on average, mostly too small, which passes our bar of 25%. LAK's and HSE06's were 12% off. In amorphous InGaZnO₄, ZnGa₂O₄ and ZnAl₂O₄, seven separations of O 1s from a metal's line, less the same in that metal's own oxide, were 92% (0.23 eV) off in r²SCAN, which misses that bar, though the sources themselves scatter by 0.1 to 0.3 eV. The shifts of metal–metal bonds in GaSe and InSe had the right sign and were 33% too small, but are too few for a test. No shift at a vacancy or a hydride was checked.", "series": "XPS shifts: oxygen vacancies in amorphous In–Zn oxide (In:Zn = 1:3)", "cell": {"name": "cell 5, site 138", "atoms_with_no_defect": "In18 Zn54 O81", "side_Å": 12.4, "film's_density_g/cm³": 6.03}, "charge": "+2", "metals_about_the_vacant_site_in_the_perfect_film": "In3Zn", "atoms_within_4_Å_of_the_defect_or_described_below,_by_their_numbers_in_this_cell,_xyz_in_Å": "the vacant site: 0.00 0.00 0.00; O 101: 0.22 -1.17 -1.15; O 147: 0.90 0.20 1.70; In 1: -1.68 -0.04 -1.01; Zn 55: 0.78 -1.78 1.19; In 10: 1.30 0.51 -1.95; O 73: -0.60 1.54 -2.07; In 12: -0.17 2.00 1.85; O 91: -2.08 1.04 2.14; O 142: 2.62 1.60 -0.77; O 116: -1.00 -2.87 1.11; O 139: -3.25 -0.92 0.14; In 6: 2.86 1.13 1.62; O 104: -1.16 3.26 0.56; O 85: 2.56 -2.48 0.60; O 123: -2.23 -1.44 -2.48; O 109: -3.11 1.63 -1.04; O 74: 2.93 -0.85 -2.23; In 16: -0.30 -1.93 -3.28; O 77: 1.79 2.98 1.64; Zn 64: 0.97 -0.30 3.71; In 8: 2.38 -2.73 -1.55; O 148: 0.61 -2.15 3.26", "about_this_form": ["The film doesn't go back once this defect is undone, so its changes include a lasting rearrangement."], "atoms": [{"line": "O 1s of atom 101", "is": "the most changed O within 4 Å", "neighbours_(and_how_many_O_each_metal_has)": "In at 2.16 Å (5 O), In at 2.21 Å (5 O), In at 2.32 Å (5 O), Zn at 2.48 Å (5 O)", "from_the_defect_Å": 1.65, "in_the_perfect_film": "Zn at 1.90 Å (4 O), In at 2.10 Å (5 O), In at 2.12 Å (6 O)", "moved_from_there_Å": 1.31, "initial-state_shift_in_r²SCAN_eV": 0.18, "of_which_the_change_from_the_perfect_film_eV": 0.64, "shift_with_the_hole_eV": {"r²SCAN": -0.18, "LAK": -0.15, "HSE06": -0.12}}, {"line": "In 3d of atom 8", "is": "the most changed metal within 4 Å", "neighbours": "O at 2.07, 2.08, 2.17, 2.23 and 2.24 Å; nearest metal Zn at 3.08 Å", "from_the_defect_Å": 3.94, "in_the_perfect_film": "O at 2.08, 2.08, 2.12, 2.27, 2.28 and 2.34 Å; nearest metal Zn at 3.02 Å", "moved_from_there_Å": 0.21, "initial-state_shift_in_r²SCAN_eV": 0.0, "of_which_the_change_from_the_perfect_film_eV": 0.57, "shift_with_the_hole_eV": {"r²SCAN": -0.03, "LAK": 0.0, "HSE06": -0.04}}], "other_atoms_within_4_Å": {"columns": "the atom (and its neighbours), its distance from the defect in Å, its initial-state shift in r²SCAN, and the change in that from the perfect film, in eV", "rows": ["O 147 (In2Zn2) 1.93 0.19 0.43", "In 1 (5 O) 1.96 0.38 0.40", "Zn 55 (5 O, was 4 O) 2.28 -0.04 -0.24", "In 10 (5 O) 2.40 0.17 0.10", "O 73 (In2Zn2) 2.65 0.18 0.46", "In 12 (5 O, was 6 O) 2.73 0.03 0.04", "O 91 (In2Zn2) 3.16 -0.06 -0.01", "O 142 (In3Zn, was In2Zn2) 3.17 0.03 0.07", "O 116 (Zn4, was InZn3) 3.24 0.09 0.20", "O 139 (In2Zn2) 3.38 0.04 -0.01", "In 6 (6 O, was 5 O) 3.48 -0.06 0.05", "O 104 (In2Zn) 3.50 -0.24 0.04", "O 85 (InZn3) 3.62 -0.12 0.08", "O 123 (In2Zn2) 3.63 -0.14 0.01", "O 109 (In3Zn) 3.66 0.01 -0.07", "O 74 (In3) 3.78 -0.29 0.23", "In 16 (5 O) 3.82 0.14 0.28", "O 77 (In2Zn2) 3.85 0.09 -0.07", "Zn 64 (4 O) 3.85 -0.09 0.04", "O 148 (Zn4) 3.95 -0.29 -0.05"]}, "initial-state_shifts_in_r²SCAN_of_the_cell's_80_O": {"mean_change_from_the_perfect_film_of_the_14_within_4_Å_eV": 0.14, "greatest_eV": {"here": 0.78, "at_the_same_sites_in_the_perfect_film": 0.92}, "number_over_+0.8_eV": {"here": 0, "at_the_same_sites_in_the_perfect_film": 1}}, "rough_addition_to_the_shifts_beside_the_defect_if_it_were_alone,_with_no_background_or_free_carriers,_as_a_point_charge_in_the_film's_calculated_static_permittivity_eV": 0.41, "mean_seconds_for_one_hole_on_16_vCPUs,_with_the_last_two_starting_from_r²SCAN's_orbitals": {"the start in PBEsol": 176, "r²SCAN": 292, "LAK": 258, "HSE06": 1709}, "run_times": ["r²SCAN ground state, with core levels and field gradients, in VASP, 2 runs (152 to 153 atoms): 571 to 574 s each on 16 vCPUs (AMD EPYC, Intel Xeon).", "single points with a core hole in r²SCAN, then LAK, then HSE06, in VASP, 2 runs (152 atoms): 2,137 to 2,737 s each on 16 vCPUs (Intel Xeon).", "LAK ground state, with core levels and field gradients, in VASP (152 atoms): 538 s on 16 vCPUs (AMD EPYC).", "HSE06 ground state, with core levels and field gradients, in VASP (152 atoms): 2,571 s on 16 vCPUs (AMD EPYC)."]}